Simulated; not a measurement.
{"material": "Au(001) on ThO₂(111) (fluorite structure)", "family": "metal films on oxides and halides", "design": {"metal": "Au(001)", "substrate": "ThO2(111)"}, "interface": "Au(001) on ThO₂(111) (fluorite structure)", "metal_structure": "fcc", "model": "A clean film on a clean face, at 0 K. It is strained to a common cell with at least six of its atoms to a layer, and never to a smaller one or a multiple of that, even where the two lattices match, so it usually meets the face at many different sites. The work of adhesion is the work to part them, or twice the metal's surface energy if that is less. The contact angle follows from it by the Young–Dupré equation.", "method": "r²SCAN+rVV10 with PAW at 450 eV, in the DFT code. The learned potential PET-MAD searched for the face's reconstruction and the film's placing, and DFT relaxed the lowest that it found, with the ceramic's lower half held and the film's outer layers rigid. There is no dipole correction. Each material's crystal and surface energy, and an insulator's band edges, were calculated once beforehand, and aren't among this design's timed runs.", "check_against_measurements": {"summary": "The work of adhesion was compared with published wetting, mostly read at second hand (Harding 1970, Ogino 1973, Li 1992, Gladkikh 2015, and others). Nearly all is of liquid drops, whose works were divided by 0.78, the median ratio of the liquids' measured tensions to the calculated surface energies. On 46 pairs, changes were 0.73 J/m² off, against 0.84 for predicting none, but changes of substrate alone were no better than predicting none, and Fe, Co and Ni on silica came out about 1 J/m² too low. So the least change is supported only for a change of metal. A single contact angle, fitted to all pairs, does better, at 0.60. Pairs that reacted in the laboratory were left out, though some are allowed here, such as Ti on MgO. The angle was not scored, and the height and the barrier are unchecked. Three pairs that were found later, on Y₂O₃ and BaTiO₃, were missed by 0.4 to 0.6 J/m², and leave those figures nearly as they are. Only 16 of the listed crystals were compared, so the rest are unchecked, as are films of Sb, Bi and compounds.", "properties": {"work of adhesion": {"bar": "missed, with an error in a change of 0.73 J/m² where at most 0.45 was allowed, and 73% of signs right where 80% were needed", "least_change_taken_as_resolved": "0.8 J/m²"}}, "failed": {"a work of adhesion's change between two substrates": "an error in a change of 0.68 J/m², against a bar of 0.45 and 0.60 for predicting no change"}}, "work_of_adhesion_J_per_m2": 0.85, "work_to_part_J_per_m2": 0.85, "work_to_part_before_sides_relax_J_per_m2": 0.89, "work_to_part_by_PET_MAD_J_per_m2": 0.41, "given_back_as_sides_relax_J_per_m2": {"film": 0.01, "ceramic": 0.02}, "contact_angle_degrees": 113, "metal_surface_energy_J_per_m2": 1.39, "ceramic_surface_energy_mean_of_both_faces_J_per_m2": 1.17, "first_layer_above_highest_ceramic_atom_angstrom": 2.37, "first_layer_to_nearest_ceramic_atom": {"Au–O": {"least_angstrom": 2.33, "mean_angstrom": 2.82, "film_atoms": 11, "film_atoms_near_the_least": 4, "near_means_within_angstrom": 0.35}, "Au–Th": {"least_angstrom": 3.24, "mean_angstrom": 3.45, "film_atoms": 11, "film_atoms_near_the_least": 9, "near_means_within_angstrom": 0.35}}, "in_the_top_angstrom_of_a_cell_of_the_bare_face": "1 O and 1 Th", "area_angstrom2": 94.6, "film_principal_strains": [0.062, -0.0365], "angle_as_laid_between_film_shortest_in_plane_bond_and_face_shortest_repeat_degrees": 5.8, "k_mesh": [4, 2, 1], "electron_barrier_with_HSE06_edges_eV": 3.09, "ceramic_HSE06_gap_on_its_mesh_eV": 6.26, "barrier_range_over_the_middle_atoms_eV": 0.16, "barrier_definition": "The bulk's HSE06 conduction edge, lined up on the electrostatic potential at the slab's middle atoms, less the slab's r²SCAN+rVV10 Fermi level. The range is the span of those atoms' line-ups. That span is between single sites of a thin, relaxed slab, and isn't the mean's error. In 173 test designs the innermost atoms alone moved the mean by at most about 0.25 eV.", "bulk_HSE06_and_r2SCAN_edges_seconds_on_16_CPUs": 8, "structure_relaxed_by_PET_MAD": {"cell_angstrom": [[5.926, 3.421, 0.0], [-3.951, 13.685, 0.0], [0.0, 0.0, 27.547]], "elements": ["O", "O", "O", "O", "O", "O", "O", "Th", "Th", "Th", "Th", "Th", "Th", "Th", "O", "O", "O", "O", "O", "O", "O", "O", "O", "O", "O", "O", "O", "O", "Th", "Th", "Th", "Th", "Th", "Th", "Th", "O", "O", "O", "O", "O", "O", "O", "O", "O", "O", "O", "O", "O", "O", "Th", "Th", "Th", "Th", "Th", "Th", "Th", "O", "O", "O", "O", "O", "O", "O", "Au", "Au", "Au", "Au", "Au", "Au", "Au", "Au", "Au", "Au", "Au", "Au", "Au", "Au", "Au", "Au", "Au", "Au", "Au", "Au", "Au", "Au", "Au", "Au", "Au", "Au", "Au", "Au", "Au", "Au", "Au", "Au", "Au", "Au", "Au", "Au", "Au", "Au", "Au", "Au", "Au", "Au", "Au", "Au"], "positions_angstrom": [[1.974, 12.545, 5.5], [-1.977, 12.545, 5.5], [3.949, 9.124, 5.5], [-0.001, 9.124, 5.5], [3.949, 2.282, 5.5], [-0.001, 2.282, 5.5], [1.974, 5.703, 5.5], [-0.002, 11.405, 6.263], [1.973, 14.827, 6.263], [1.973, 7.984, 6.263], [-1.977, 7.984, 6.263], [1.973, 1.142, 6.263], [3.948, 4.563, 6.263], [-0.002, 4.563, 6.263], [-1.977, 10.264, 7.082], [-0.001, 13.685, 7.082], [-0.001, 6.842, 7.082], [1.974, 10.264, 7.082], [5.924, 3.421, 7.082], [1.974, 3.421, 7.082], [3.949, 6.842, 7.082], [-0.0, 11.404, 8.637], [1.975, 14.825, 8.637], [1.975, 7.982, 8.637], [-1.975, 7.982, 8.637], [-1.975, 14.825, 8.637], [3.95, 4.561, 8.637], [-0.0, 4.561, 8.637], [-1.975, 10.264, 9.46], [0.0, 13.685, 9.46], [0.0, 6.842, 9.46], [1.975, 10.264, 9.46], [0.0, 0.0, 9.46], [1.975, 3.421, 9.46], [3.95, 6.842, 9.46], [1.966, 12.545, 10.268], [-1.966, 12.545, 10.27], [3.949, 9.125, 10.264], [-0.006, 9.132, 10.267], [0.009, 15.973, 10.265], [-0.007, 2.279, 10.264], [1.966, 5.694, 10.273], [-2.0, 10.264, 11.806], [0.007, 13.711, 11.814], [-0.017, 6.862, 11.801], [1.971, 10.268, 11.805], [0.025, -0.006, 11.808], [1.979, 3.379, 11.804], [3.941, 6.844, 11.796], [1.969, 12.547, 12.683], [-1.969, 12.544, 12.677], [3.95, 9.123, 12.669], [-0.007, 9.126, 12.676], [3.958, 2.292, 12.68], [-0.007, 2.29, 12.672], [1.971, 5.701, 12.67], [-0.016, 11.405, 13.292], [1.986, 14.838, 13.382], [1.967, 7.98, 13.309], [-1.996, 7.986, 13.331], [1.988, 1.124, 13.402], [3.944, 4.561, 13.276], [-0.006, 4.563, 13.253], [1.724, 4.873, 15.933], [-0.087, 2.396, 15.963], [4.035, 3.297, 15.911], [1.139, 8.857, 15.916], [-0.644, 6.358, 15.925], [3.507, 7.33, 15.936], [0.644, 12.916, 15.928], [-1.174, 10.414, 15.928], [2.973, 11.373, 15.902], [-1.694, 14.494, 15.836], [2.444, 15.433, 15.856], [3.774, 5.305, 17.957], [1.979, 2.81, 17.938], [0.183, 0.315, 17.91], [3.222, 9.361, 17.939], [1.438, 6.872, 17.953], [-0.355, 4.391, 17.968], [2.695, 13.418, 17.929], [0.9, 10.908, 17.926], [-0.904, 8.413, 17.941], [0.347, 14.951, 17.904], [-1.445, 12.488, 17.903], [1.707, 4.849, 19.997], [-0.088, 2.361, 19.997], [4.042, 3.294, 19.997], [1.169, 8.892, 19.997], [-0.627, 6.404, 19.997], [3.503, 7.337, 19.997], [0.63, 12.936, 19.997], [-1.166, 10.448, 19.997], [2.964, 11.381, 19.997], [-1.704, 14.491, 19.997], [2.426, 15.424, 19.997], [3.773, 5.316, 22.047], [1.977, 2.828, 22.047], [0.181, 0.339, 22.047], [3.234, 9.359, 22.047], [1.438, 6.871, 22.047], [-0.358, 4.383, 22.047], [2.695, 13.402, 22.047], [0.899, 10.914, 22.047], [-0.896, 8.426, 22.047], [0.361, 14.958, 22.047], [-1.435, 12.469, 22.047]]}, "structure_relaxed_by_DFT": {"cell_angstrom": [[5.926, 3.421, 0.0], [-3.951, 13.685, 0.0], [0.0, 0.0, 27.547]], "elements": ["O", "O", "O", "O", "O", "O", "O", "Th", "Th", "Th", "Th", "Th", "Th", "Th", "O", "O", "O", "O", "O", "O", "O", "O", "O", "O", "O", "O", "O", "O", "Th", "Th", "Th", "Th", "Th", "Th", "Th", "O", "O", "O", "O", "O", "O", "O", "O", "O", "O", "O", "O", "O", "O", "Th", "Th", "Th", "Th", "Th", "Th", "Th", "O", "O", "O", "O", "O", "O", "O", "Au", "Au", "Au", "Au", "Au", "Au", "Au", "Au", "Au", "Au", "Au", "Au", "Au", "Au", "Au", "Au", "Au", "Au", "Au", "Au", "Au", "Au", "Au", "Au", "Au", "Au", "Au", "Au", "Au", "Au", "Au", "Au", "Au", "Au", "Au", "Au", "Au", "Au", "Au", "Au", "Au", "Au", "Au", "Au"], "positions_angstrom": [[1.974, 12.545, 5.5], [-1.977, 12.545, 5.5], [3.949, 9.124, 5.5], [-0.001, 9.124, 5.5], [3.949, 2.282, 5.5], [-0.001, 2.282, 5.5], [1.974, 5.703, 5.5], [-0.002, 11.405, 6.263], [1.973, 14.827, 6.263], [1.973, 7.984, 6.263], [-1.977, 7.984, 6.263], [1.973, 1.142, 6.263], [3.948, 4.563, 6.263], [-0.002, 4.563, 6.263], [-1.977, 10.264, 7.082], [-0.001, 13.685, 7.082], [-0.001, 6.842, 7.082], [1.974, 10.264, 7.082], [5.924, 3.421, 7.082], [1.974, 3.421, 7.082], [3.949, 6.842, 7.082], [-0.0, 11.404, 8.637], [1.975, 14.825, 8.637], [1.975, 7.982, 8.637], [-1.975, 7.982, 8.637], [-1.975, 14.825, 8.637], [3.95, 4.561, 8.637], [-0.0, 4.561, 8.637], [-1.975, 10.264, 9.46], [0.0, 13.685, 9.46], [0.0, 6.842, 9.46], [1.975, 10.264, 9.46], [0.0, 0.0, 9.46], [1.975, 3.421, 9.46], [3.95, 6.842, 9.46], [1.97, 12.542, 10.282], [-1.965, 12.542, 10.287], [3.953, 9.122, 10.289], [-0.004, 9.13, 10.279], [0.007, 15.971, 10.279], [-0.01, 2.284, 10.286], [1.965, 5.696, 10.289], [-1.991, 10.254, 11.848], [0.014, 13.704, 11.851], [-0.011, 6.875, 11.852], [1.967, 10.26, 11.847], [0.02, -0.002, 11.846], [1.979, 3.394, 11.845], [3.922, 6.842, 11.85], [1.967, 12.54, 12.661], [-1.958, 12.541, 12.661], [3.947, 9.116, 12.67], [-0.008, 9.127, 12.661], [3.959, 2.297, 12.657], [-0.019, 2.293, 12.664], [1.963, 5.696, 12.671], [-0.016, 11.407, 13.357], [1.995, 14.844, 13.426], [1.964, 7.997, 13.422], [-2.013, 7.98, 13.417], [1.989, 1.13, 13.425], [3.948, 4.548, 13.353], [-0.007, 4.568, 13.304], [1.728, 4.822, 15.879], [-0.053, 2.356, 15.906], [4.074, 3.33, 15.814], [1.196, 8.862, 15.788], [-0.581, 6.365, 15.833], [3.566, 7.31, 15.825], [0.663, 12.89, 15.796], [-1.132, 10.423, 15.776], [3.0, 11.346, 15.734], [-1.648, 14.487, 15.708], [2.452, 15.412, 15.714], [3.794, 5.295, 17.837], [2.015, 2.77, 17.81], [0.213, 0.271, 17.774], [3.264, 9.365, 17.781], [1.476, 6.879, 17.808], [-0.335, 4.376, 17.847], [2.728, 13.39, 17.758], [0.946, 10.899, 17.774], [-0.863, 8.426, 17.78], [0.38, 14.927, 17.748], [-1.425, 12.461, 17.744], [1.73, 4.833, 19.799], [-0.065, 2.344, 19.799], [4.065, 3.278, 19.799], [1.192, 8.876, 19.799], [-0.604, 6.388, 19.799], [3.526, 7.321, 19.799], [0.653, 12.919, 19.799], [-1.143, 10.431, 19.799], [2.988, 11.364, 19.799], [-1.681, 14.474, 19.799], [2.449, 15.407, 19.799], [3.796, 5.299, 21.849], [2.0, 2.811, 21.849], [0.204, 0.323, 21.849], [3.257, 9.342, 21.849], [1.461, 6.854, 21.849], [-0.334, 4.366, 21.849], [2.718, 13.386, 21.849], [0.922, 10.898, 21.849], [-0.873, 8.409, 21.849], [0.384, 14.941, 21.849], [-1.412, 12.453, 21.849]]}, "run_times": ["search of a film's placings with PET-MAD (107 atoms): 59 s on 16 vCPUs (AMD EPYC).", "r²SCAN+rVV10 relaxation of a slab, 5 runs (44 to 107 atoms): 39 to 598 s each on 16 vCPUs (AMD EPYC, Intel Xeon).", "r²SCAN+rVV10 levels of a slab (107 atoms): 112 s on 16 vCPUs (Intel Xeon)."]}